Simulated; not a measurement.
{"formula": "Rb2CoF4", "space_group": "I4/mmm", "property": "infrared spectrum", "method": {"name": "r²SCAN+U (U = 2.3 eV on Co), from the harmonic vibrations at Γ and the Born charges, with those charges from Berry phases, and with the electronic permittivity in HSE06", "program": "dft", "known_error": "In our tests of r²SCAN on 200 measured infrared and Raman lines of 41 crystals, half of the frequencies were within 1.6% and nine in ten within 7%, soft ones worst, but no intensity was compared with a measurement; none of those tests was on a magnet."}, "notes": ["In our tests HSE06's electronic permittivity was 5% below the measured one in MnO, and 7 to 25% below PBEsol+U's in four oxides.", "By symmetry, the optical modes are 2A1g + 2Eg, seen in Raman spectra alone; 3A2u + 4Eu, seen in infrared spectra alone; and B2u, seen in neither.", "Only a few kinds of bond are examined in naming a mode's motion, so it may also stretch others.", "The magnetic order has less symmetry than the atoms, and the modes are averaged over its domains, so any splitting that it causes is left out.", "The lines are at their harmonic, transverse frequencies. Stability away from Γ wasn't calculated. Intensities are areas, averaged over directions and for a mole of the formula as it's written. A relative one has the largest as 100, and is null where symmetry forbids the line. Brackets give the direction of the field that is absorbed. Only the main shares of the kinetic energy are given.", "The remaining notes are on the crystal's structure and ground state.", "In our tests on five chlorides and bromides, the gap in r²SCAN with a U was up to 1.5 eV too narrow. We have tested no fluoride, whose gap may be several eV too narrow.", "r²SCAN+U can choose the wrong magnetic order, or give one to a crystal that really has none."], "caution": "Some of these results are doubtful; see the notes after them.", "structure": {"cell": {"a": 4.137, "c": 13.717}, "sites": [["Rb", "4e", 0, 0, 0.3539], ["Co", "2a", 0, 0, 0], ["F", "4c", 0, 0.5, 0], ["F", "4e", 0, 0, 0.148]], "relaxed_in": "r²SCAN+U (U = 2.3 eV on Co)", "starting_structure": "a calculated one from the Materials Project"}, "values": {"infrared_active_lines": 7, "strongest_line_cm-1": 224, "its_intensity_km_per_mol": 335, "total_intensity_km_per_mol": 1226, "highest_polar_longitudinal_frequency_cm-1": 448, "lines": [{"frequency_cm-1": 78, "symmetry": "Eg", "relative_intensity": null, "raman_active": true, "kinetic_energy": "Rb 96%"}, {"frequency_cm-1": 116, "symmetry": "Eu (⊥ c)", "relative_intensity": 33, "raman_active": false, "kinetic_energy": "Rb 43%, Co 31%, F 25%"}, {"frequency_cm-1": 120, "symmetry": "A1g", "relative_intensity": null, "raman_active": true, "kinetic_energy": "Rb 100%"}, {"frequency_cm-1": 133, "symmetry": "A2u (∥ c)", "relative_intensity": 22, "raman_active": false, "kinetic_energy": "Rb 44%, F 29%, Co 27%"}, {"frequency_cm-1": 168, "symmetry": "Eg", "relative_intensity": null, "raman_active": true, "kinetic_energy": "F 96%"}, {"frequency_cm-1": 176, "symmetry": "Eu (⊥ c)", "relative_intensity": 20, "raman_active": false, "kinetic_energy": "F 94%"}, {"frequency_cm-1": 201, "symmetry": "B2u", "relative_intensity": null, "raman_active": false, "kinetic_energy": "F 100%"}, {"frequency_cm-1": 224, "symmetry": "Eu (⊥ c)", "relative_intensity": 100, "raman_active": false, "kinetic_energy": "F 71%, Co 29%"}, {"frequency_cm-1": 270, "symmetry": "A2u (∥ c)", "relative_intensity": 14, "raman_active": false, "kinetic_energy": "F 82%, Co 18%"}, {"frequency_cm-1": 349, "symmetry": "A1g", "relative_intensity": null, "raman_active": true, "kinetic_energy": "F 100%", "motion": "stretches Co–F"}, {"frequency_cm-1": 362, "symmetry": "A2u (∥ c)", "relative_intensity": 81, "raman_active": false, "kinetic_energy": "F 65%, Co 35%", "motion": "stretches Co–F"}, {"frequency_cm-1": 392, "symmetry": "Eu (⊥ c)", "relative_intensity": 98, "raman_active": false, "kinetic_energy": "F 86%", "motion": "stretches Co–F"}]}, "ground_state": {"method": "r²SCAN+U", "program": "dft", "energy_above_hull_meV_per_atom": 0, "magnetic_order": "antiferromagnetic"}, "notes_on_the_results": {"notes": ["The second strongest line, at 392 cm⁻¹, is 98% as strong as the strongest, so a small error could make them change places.", "The Born charges, as means over directions and each element's atoms, are 1.23 for Rb, 2.16 for Co and −1.16 for F. A line's dipole needn't follow from the mean Born charges, since their principal values run from −1.74 to −0.83 for F."]}, "run_times": {"this_property": ["r²SCAN+U finite-difference Γ-point phonons with their ground state (14 atoms, 36 k-points, spin-polarised): 2.9 min on 16 vCPUs (Intel Xeon).", "r²SCAN+U single point with Berry-phase polarisation, 6 runs (14 atoms, 48 k-points, spin-polarised): 17 to 80 s each on 4 vCPUs (Intel Xeon), summing to 5.1 min.", "r²SCAN+U single point with Berry-phase polarisation, 8 runs (14 atoms, 48 k-points, spin-polarised): 9 to 33 s each on 16 vCPUs, summing to 2.4 min.", "HSE06 single point (14 atoms, 18 k-points, spin-polarised): 2.2 min on 16 vCPUs (AMD EPYC).", "HSE06 DFPT permittivity and Born charges with their ground state (14 atoms, 18 k-points, further k-points of its own for the field's response, spin-polarised): 2.3 min on 16 vCPUs (AMD EPYC).", "Together these used 2.9 vCPU-hours."]}}